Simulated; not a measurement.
{"formula": "BiFeO3", "space_group": "Pm", "property": "Bader charges", "method": {"name": "r²SCAN+U (U = 2.5 eV on Fe), with Bader's analysis of the density", "program": "our DFT code", "known_error": "In our tests on over 100 crystals, our DFT code's and VASP's mean charges of an element differed by 0.01 e in the median, and by about 0.3 e at most, in perchlorates, where our DFT code's match a calculation with all the electrons."}, "notes": ["A Bader charge is not an oxidation state: in a salt it's usually smaller, and in an alloy it also counts how the atoms share the space.", "Our own script averages the atoms' charges, and gives any maximum of the density on a bond between two like atoms of a non-metal or metalloid to those atoms.", "The values leave out spin–orbit coupling.", "The remaining notes are on the crystal's structure and ground state.", "In our tests on oxides, the gap in r²SCAN with a U missed measured ones by 0.5 eV on average, and was about as often too wide as too narrow.", "With spin–orbit coupling a gap in r²SCAN+U is usually too narrow, so it needn't be nearer the real one than the gap without.", "r²SCAN+U can choose the wrong magnetic order, or give one to a crystal that really has none."], "structure": {"cell": {"a": 3.835, "b": 3.688, "c": 4.805, "beta": 93.86}, "sites": [["Bi", "1a", 0, 0, 0], ["Fe", "1b", 0.4257, 0.5, 0.5738], ["O", "1a", 0.4217, 0, 0.7187], ["O", "1b", 0.3695, 0.5, 0.1885], ["O", "1b", 0.9283, 0.5, 0.7025]], "relaxed_in": "r²SCAN+U (U = 2.5 eV on Fe)", "starting_structure": "a calculated one from the Alexandria database"}, "values": {"mean_charges_e": {"Bi": 1.94, "Fe": 1.86, "O": -1.27}, "mean_basin_volumes_Å3": {"Bi": 19.1, "Fe": 8.6, "O": 13.4}}, "ground_state": {"method": "r²SCAN+U", "program": "our DFT code", "energy_above_hull_meV_per_atom": 9, "magnetic_order": "antiferromagnetic"}, "notes_on_the_results": {"notes": ["The remaining notes are on the crystal's structure and ground state.", "Another structure of this formula, a measured one (COD 2102909) in space group R3c, lies 5 meV per atom below the crystal."]}, "run_times": {"this_property": ["Our DFT code, r²SCAN+U single point with Bader charges (10 atoms, 288 k-points, spin-polarised): 18 s on 16 vCPUs (AMD EPYC)."]}}